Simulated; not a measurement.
{"series": "Ions by the loss of H from InH3L (L neutral), in the gas", "what_changes": "the ligand L", "about": "These values are gathered from the members' own records, and the series may have further members that aren't given here. A pair of members is compared in the methods that have both. The methods disagree on it if two put it in opposite orders, each by more than any stated margin, and it's otherwise too close to tell if one is within that margin. Signs are counted likewise. A percentage is null where the mean size is within the margin. Agreement between methods doesn't show that they're right.", "quantities": [{"quantity": "the threshold at 0 K of dissociative attachment, with the electron on what is lost, in eV"}, {"quantity": "the threshold at 0 K of dissociative ionisation, in eV", "methods_and_checks": ["A threshold is the least energy that an electron has to bring for the parts at rest, with no barrier or resonance calculated, and a negative one means that the step gives out energy. Single points in PySCF, in a triple-zeta basis with diffuse functions (quadruple zeta for CCSD(T)), on ωB97X-D3(BJ) structures, with a shared spin–orbit shift and, unless the value is vertical, zero-point energy. A member may never have been made. Each ion has the lowest form that any start reached. Other isomers weren't searched for, and may lie lower. The check that follows covers only the members that are marked as within it. On 16 measured thresholds of dissociative ionisation (of halomethanes, three hydrides and three carbonyls), ωB97M-V is off by a mean of 0.25 eV (2.1%), which passes the limit of 3% that was set beforehand, as do its trends."], "members": [{"member": "e⁻ + InH3(C2H4) → InH2(C2H4)⁺ + H + 2 e⁻ (L = C2H4, ethylene)", "ωB97M-V": 9.11, "PBE0-D3(BJ)": 8.99, "r²SCAN-D4": 9.1, "B2GP-PLYP-D3(BJ)": 8.98, "CCSD(T)": 9.13}, {"member": "e⁻ + InH3(CO) → InH2(CO)⁺ + H + 2 e⁻ (L = CO, carbonyl)", "ωB97M-V": 9.41, "PBE0-D3(BJ)": 9.29, "r²SCAN-D4": 9.39, "B2GP-PLYP-D3(BJ)": 9.27, "CCSD(T)": 9.4}, {"member": "e⁻ + InH3(PH3) → InH2(PH3)⁺ + H + 2 e⁻ (L = PH3, phosphine)", "ωB97M-V": 8.94, "PBE0-D3(BJ)": 8.8, "r²SCAN-D4": 8.91, "B2GP-PLYP-D3(BJ)": 8.78, "CCSD(T)": 8.94}, {"member": "e⁻ + InH3(PMe3) → InH2(PMe3)⁺ + H + 2 e⁻ (L = PMe3, trimethylphosphine)", "ωB97M-V": 8.38, "PBE0-D3(BJ)": 8.22, "r²SCAN-D4": 8.34, "B2GP-PLYP-D3(BJ)": 8.23, "CCSD(T)": 8.41}, {"member": "e⁻ + InH3(AsH3) → InH2(AsH3)⁺ + H + 2 e⁻ (L = AsH3, arsine)", "ωB97M-V": 8.98, "PBE0-D3(BJ)": 8.85, "r²SCAN-D4": 8.96, "B2GP-PLYP-D3(BJ)": 8.83, "CCSD(T)": 8.98}, {"member": "e⁻ + InH3(NH3) → InH2(NH3)⁺ + H + 2 e⁻ (L = NH3, ammine)", "ωB97M-V": 8.78, "PBE0-D3(BJ)": 8.66, "r²SCAN-D4": 8.76, "B2GP-PLYP-D3(BJ)": 8.65, "CCSD(T)": 8.79}, {"member": "e⁻ + InH3(NHMe2) → InH2(NHMe2)⁺ + H + 2 e⁻ (L = NHMe2, dimethylamine)", "ωB97M-V": 8.64, "PBE0-D3(BJ)": 8.51, "r²SCAN-D4": 8.61, "B2GP-PLYP-D3(BJ)": 8.49, "CCSD(T)": 8.64}, {"member": "e⁻ + InH3(NMe3) → InH2(NMe3)⁺ + H + 2 e⁻ (L = NMe3, trimethylamine)", "ωB97M-V": 8.61, "PBE0-D3(BJ)": 8.47, "r²SCAN-D4": 8.58, "B2GP-PLYP-D3(BJ)": 8.45, "CCSD(T)": 8.61}, {"member": "e⁻ + InH3(py) → InH2(py)⁺ + H + 2 e⁻ (L = py, pyridine)", "ωB97M-V": 8.34, "PBE0-D3(BJ)": 8.21, "r²SCAN-D4": 8.32, "B2GP-PLYP-D3(BJ)": 8.19, "CCSD(T)": 8.35}, {"member": "e⁻ + InH3(NCMe) → InH2(NCMe)⁺ + H + 2 e⁻ (L = NCMe, acetonitrile)", "ωB97M-V": 8.47, "PBE0-D3(BJ)": 8.35, "r²SCAN-D4": 8.44, "B2GP-PLYP-D3(BJ)": 8.35, "CCSD(T)": 8.51}, {"member": "e⁻ + InH3(OH2) → InH2(OH2)⁺ + H + 2 e⁻ (L = OH2, aqua)", "ωB97M-V": 8.89, "PBE0-D3(BJ)": 8.79, "r²SCAN-D4": 8.88, "B2GP-PLYP-D3(BJ)": 8.76, "CCSD(T)": 8.9}, {"member": "e⁻ + InH3(OMe2) → InH2(OMe2)⁺ + H + 2 e⁻ (L = OMe2, dimethyl ether)", "ωB97M-V": 8.7, "PBE0-D3(BJ)": 8.58, "r²SCAN-D4": 8.69, "B2GP-PLYP-D3(BJ)": 8.54, "CCSD(T)": 8.69}, {"member": "e⁻ + InH3(SMe2) → InH2(SMe2)⁺ + H + 2 e⁻ (L = SMe2, dimethyl sulfide)", "ωB97M-V": 8.7, "PBE0-D3(BJ)": 8.55, "r²SCAN-D4": 8.66, "B2GP-PLYP-D3(BJ)": 8.55, "CCSD(T)": 8.72}], "agreement": {"margin": 0.05, "all methods": {"on_each_member's_sign": {"agree": 13, "disagree": 0}, "on_each_pair's_order": {"agree": 71, "disagree": 0, "too_close_to_tell": 7}}, "PBE0-D3(BJ) against ωB97M-V": {"on_each_member's_sign": {"agree": 13, "disagree": 0}, "on_each_pair's_order": {"agree": 72, "disagree": 0, "too_close_to_tell": 6}, "mean_difference": -0.129, "mean_absolute_difference_as_percent_of_the_mean_size": 1.5, "mean_absolute_difference_in_changes_between_members_as_percent_of_their_mean_size": 5.0}, "r²SCAN-D4 against ωB97M-V": {"on_each_member's_sign": {"agree": 13, "disagree": 0}, "on_each_pair's_order": {"agree": 72, "disagree": 0, "too_close_to_tell": 6}, "mean_difference": -0.0238, "mean_absolute_difference_as_percent_of_the_mean_size": 0.3, "mean_absolute_difference_in_changes_between_members_as_percent_of_their_mean_size": 3.4}, "B2GP-PLYP-D3(BJ) against ωB97M-V": {"on_each_member's_sign": {"agree": 13, "disagree": 0}, "on_each_pair's_order": {"agree": 72, "disagree": 0, "too_close_to_tell": 6}, "mean_difference": -0.145, "mean_absolute_difference_as_percent_of_the_mean_size": 1.6, "mean_absolute_difference_in_changes_between_members_as_percent_of_their_mean_size": 4.3}, "CCSD(T) against ωB97M-V": {"on_each_member's_sign": {"agree": 13, "disagree": 0}, "on_each_pair's_order": {"agree": 72, "disagree": 0, "too_close_to_tell": 6}, "mean_difference": 0.00923, "mean_absolute_difference_as_percent_of_the_mean_size": 0.1, "mean_absolute_difference_in_changes_between_members_as_percent_of_their_mean_size": 4.9}}}, {"quantity": "the threshold at 0 K of dissociative attachment, with the electron on what remains, in eV"}]}